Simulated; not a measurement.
{"formula": "Ca2MgNi3As4", "space_group": "P-4m2", "property": "optical response and colour of a metal", "method": {"name": "r²SCAN", "program": "dft", "known_error": "In our tests on 21 metals, its reflectance near 633 nm missed the measured one by 4 percentage points in the median, but by 19 to 28 in copper, TiN and AuAl₂, and in an earlier test by 38 in VN."}, "notes": ["The spectrum is that of independent particles, without local fields or spin–orbit coupling. The free electrons' damping isn't calculated, but taken as 0.1 eV. The transitions between bands are smeared by 0.1 eV, and their lifetimes, which would smooth peaks and dips, are left out.", "A reflectance is a flat surface's at normal incidence, and the colour is that of its mirror reflection in daylight. They and ε are means over polarisations. The film is free-standing and has that mean ε, and the sunlight is AM1.5G. The sphere is far smaller than the wavelength, and a value for a range is a mean over photon energy. The dip is the lowest clear local minimum from 390 to 750 nm, and its place is only rough.", "The lowest plasmon is taken as the first energy at which ε₁ rises through zero with an ε₂ under 2, or under 5 if that zero is sharp. The strongest peak of energy loss can lie far higher. Over 8 eV ε₁ often grazes zero, so the plasmon can be many eV wide, and another zero could have counted. Its energy hasn't been tested against measurement."], "values": {"unscreened_plasma_energy_of_free_electrons_eV": 3.47, "least_unscreened_plasma_energy_over_polarisations_eV": 2.3, "polarisation_of_plasmon_and_onset": "across c", "lowest_plasmon_eV": 16.35, "interband_onset_eV": null, "reflectance_percent": {"450 nm": 35, "550 nm": 27, "633 nm": 31, "650 nm": 36}, "permittivity_at_633_nm": {"ε1": 0.45, "ε2": 4.6}, "dip_in_reflectance": {"wavelength_nm": 580, "reflectance_percent": 24}, "interband_ε2": {"0.5 eV": 60, "0.75 eV": 45, "1 eV": 24, "1.25 eV": 14, "1.5 eV": 10, "2 eV": 4.3, "3 eV": 9.9, "5 eV": 7.8}, "colour_CIELAB": {"L*": 60, "a*": 5, "b*": -11, "C*": 12}, "sunlight_absorbed_by_an_opaque_piece_percent": 49, "daylight_through_a_10_nm_film_percent": 55, "width_of_hyperbolic_range_eV": 0.0, "absorption_of_a_small_sphere_in_water_um2_per_um3": {"400 to 700 nm": 18, "700 to 1350 nm": 11}, "mean_interband_ε2_from_800_to_2500_nm": 28}, "structure": {"cell": {"a": 4.161, "c": 10.041}, "sites": [["Ca", "2g", 0, 0.5, 0.2656], ["Mg", "1a", 0, 0, 0], ["Ni", "1b", 0.5, 0.5, 0], ["Ni", "2g", 0, 0.5, 0.6134], ["As", "1c", 0.5, 0.5, 0.5], ["As", "1d", 0, 0, 0.5], ["As", "2g", 0, 0.5, 0.8494]], "relaxed_in": "r²SCAN", "starting_structure": "a calculated one from the Alexandria database"}, "ground_state": {"method": "r²SCAN", "program": "dft", "energy_above_hull_meV_per_atom": 81, "magnetic_order": "none"}, "notes_on_the_results": {"notes": ["The free electrons' plasma energy is 3.47 eV (3.9 across c and 2.3 along c). The plasmon is given for light polarised across c, where the crystal conducts best. That polarisation's ε₁ first rises through zero at 2.02 eV, but with an ε₂ of 4.4 that is too damped to count as a plasmon. With such a loss a zero counts only if its width is under a fifth of its energy, and this one's width is 0.49 eV. The lowest zero that is sharp, or has little loss, is the plasmon at 16.35 eV.", "Up to 8 eV, the mean ε₂ of the transitions between bands has local peaks of 11 at 3.7 eV and 10 at 5.6 eV. For light polarised across c, the ε₂ of the transitions between bands is already over 1 at 0.3 eV, the lowest energy that is looked at, so no onset is given. A clear window, in which it stays under 1 just above the plasmon, is looked for only where the plasmon lies under 5 eV.", "At 633 nm, by axis, ε is −1.1 + 4.7i across c and 3.5 + 4.5i along c. Depending on the polarisation, it reflects 36% across c and 22% along c, a contrast of 14 points.", "Between 0.5 and 5 eV, a small sphere of it in water absorbs with its most prominent peak at 1.86 eV, where its cross-section for each volume is 31 μm² per μm³ and ε is −2.8 + 5.4i for the polarisation that absorbs most. By 5 eV that cross-section has risen further, to 51. The sphere's plasmon needs ε₁ near −3.5 and a small ε₂.", "From 5.45 eV to 5.78 eV, ε₁ is negative for one polarisation and positive for another, and that is the widest of several such stretches. But to count as hyperbolic it has to be larger in size than ε₂ in both, and no such range is 0.05 eV wide. Within that stretch it comes nearest at 5.63 eV, where ε is −1.6 + 10i across c and 1.7 + 10i along c."]}, "run_times": {"this_property": ["r²SCAN single point with independent-particle optics (10 atoms, 384 k-points, 192-point k-mesh for the optics, 150 bands, k·p interpolation between the k-points): 1.8 min on 4 vCPUs (AMD EPYC)."]}}